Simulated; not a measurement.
{"formula": "C18H8BrClF2O3", "space_group": "P-1", "property": "Bader charges", "method": {"name": "r²SCAN+rVV10, with Bader's analysis of the density", "program": "our DFT code", "known_error": "In our tests on over 100 crystals, our DFT code's and VASP's mean charges of an element differed by 0.01 e in the median, and by about 0.3 e at most, in perchlorates, where our DFT code's match a calculation with all the electrons."}, "notes": ["Sites are numbered by element in the order of the structure's list, and are given only where an element's atoms differ by 0.05 e or more.", "A Bader charge is not an oxidation state: in a salt it's usually smaller, and in an alloy it also counts how the atoms share the space.", "Our own script averages the atoms' charges, and gives any maximum of the density on a bond between two like atoms of a non-metal or metalloid to those atoms.", "The remaining notes are on the crystal's structure and ground state.", "In a crystal of molecules, the gap in r²SCAN+rVV10 was typically 35 to 45% narrower than by G₀W₀ in our tests."], "structure": {"cell": {"a": 8.047, "b": 8.668, "c": 11.847, "alpha": 81.12, "beta": 80.05, "gamma": 68.6}, "sites": [["C", "2i", 0.0241, 0.2633, 0.0154], ["C", "2i", 0.0391, 0.7538, 0.8646], ["C", "2i", 0.0443, 0.2907, 0.2148], ["C", "2i", 0.0636, 0.7723, 0.0652], ["C", "2i", 0.0586, 0.2423, 0.5666], ["C", "2i", 0.1716, 0.3186, 0.9796], ["C", "2i", 0.1797, 0.8188, 0.8284], ["C", "2i", 0.1863, 0.9795, 0.6329], ["C", "2i", 0.1865, 0.345, 0.1775], ["C", "2i", 0.2023, 0.8304, 0.0279], ["C", "2i", 0.2467, 0.8342, 0.7038], ["C", "2i", 0.2558, -0.0011, 0.519], ["C", "2i", 0.2511, 0.3582, 0.0592], ["C", "2i", 0.2589, 0.8619, 0.9087], ["C", "2i", 0.3818, 0.7043, 0.6482], ["C", "2i", 0.3901, 0.8728, 0.4651], ["C", "2i", 0.3942, 0.9432, 0.8736], ["C", "2i", 0.4526, 0.7217, 0.5333], ["H", "2i", -0.0039, 0.2794, 0.3057], ["H", "2i", 0.0193, 0.7549, 0.1563], ["H", "2i", 0.2188, 0.3316, 0.8884], ["H", "2i", 0.2501, 0.3775, 0.2393], ["H", "2i", 0.3628, 0.4028, 0.0308], ["H", "2i", 0.446, 0.8894, 0.3761], ["H", "2i", 0.4754, 0.9375, 0.941], ["H", "2i", 0.4413, 0.3828, 0.5037], ["O", "2i", 0.0604, 0.1289, 0.6632], ["O", "2i", 0.1745, 0.1625, 0.4759], ["O", "2i", 0.4171, 0.0161, 0.7792], ["Br", "2i", 0.4767, 0.4945, 0.7348], ["Cl", "2i", 0.3065, 0.8722, 0.1308], ["F", "2i", 0.1083, 0.6859, 0.4623], ["F", "2i", 0.1066, 0.3656, 0.5907]], "relaxed_in": "r²SCAN+rVV10", "starting_structure": "a measured one from the Crystallography Open Database"}, "values": {"mean_charges_e": {"C": 0.24, "H": 0.09, "O": -1.13, "Br": -0.08, "Cl": -0.22, "F": -0.67}, "charges_of_unlike_sites_e": {"C1": 0.0, "C2": 0.01, "C3": -0.03, "C4": 0.03, "C5": 2.37, "C6": -0.03, "C7": 0.01, "C8": 0.48, "C9": -0.03, "C10": 0.03, "C11": 0.11, "C12": 0.43, "C13": -0.04, "C14": -0.01, "C15": -0.1, "C16": 0.05, "C17": 1.02, "C18": 0.04, "H1": 0.08, "H2": 0.1, "H3": 0.07, "H4": 0.07, "H5": 0.05, "H6": 0.15, "H7": 0.07, "H8": 0.09, "O1": -1.12, "O2": -1.12, "O3": -1.17}, "mean_basin_volumes_Å3": {"C": 9.5, "H": 6.5, "O": 15.8, "Br": 36.6, "Cl": 27.7, "F": 16.3}}, "ground_state": {"method": "r²SCAN+rVV10", "program": "our DFT code", "energy_above_hull_meV_per_atom": 296, "magnetic_order": "none"}, "notes_on_the_results": {"notes": ["The basins leave out 3% of the cell, where the density is under 0.001 electrons per bohr³."]}, "run_times": {"this_property": ["Our DFT code, r²SCAN+rVV10 single point with Bader charges (66 atoms, 60 k-points): 82 s on 16 vCPUs (Intel Xeon)."]}}